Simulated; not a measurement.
{"formula": "TaF5", "space_group": "Pnma", "property": "refractive index and optical absorption", "method": {"name": "r²SCAN+rVV10 by independent particles, moved to HSE06's gap, without excitons, local fields, phonons or spin–orbit coupling", "program": "dft", "known_error": "In our tests on 54 crystals with direct gaps over 1.2 eV, it missed the refractive index measured below the gap by 3% on average, while Abbe numbers were about a quarter too high, and absorption near the edge was often only half the measured."}, "notes": ["Local fields would lower the index and the absorption most for light polarised perpendicular to its chains.", "The onsets share the error of HSE06's gap. We have no test on such crystals, and in our tests on other compounds of early transition metals HSE06 was usually wider than the measured gap, mostly an edge of absorption, by 0.4 to 1.0 eV.", "The remaining notes are on the crystal's structure and ground state.", "The gap of a halide in r²SCAN+rVV10 is typically 25 to 35% too narrow, by our tests."], "caution": "The crystal's structure or ground state is in some doubt; see the notes after the results.", "structure": {"cell": {"a": 5.331, "b": 8.671, "c": 8.018}, "sites": [["Ta", "4c", 0.2348, 0.25, 0.06], ["F", "4c", 0.0502, 0.25, 0.5305], ["F", "4c", 0.0564, 0.25, 0.8659], ["F", "4c", 0.425, 0.25, 0.2898], ["F", "8d", 0.2244, 0.0383, 0.1026]], "relaxed_in": "r²SCAN+rVV10", "starting_structure": "a guess, made by putting other elements into another crystal's structure, and relaxing or resizing it with learned potentials"}, "values": {"refractive_index_at_long_wavelengths": 1.5, "electronic_permittivity": 2.25, "refractive_index_at_589_nm": 1.51, "refractive_index_at_589_nm_by_polarisation": {"along a": 1.51, "along b": 1.54, "along c": 1.49}, "birefringence_at_long_wavelengths": 0.05, "birefringence_at_589_nm": 0.053, "abbe_number": 66, "onset_of_direct_absorption_at_1_per_μm_eV": 8.24, "onset_above_band_gap_eV": 0.19, "onset_of_direct_absorption_at_10_per_μm_eV": 8.71, "direct_absorption_at_589_nm_per_μm": 0, "efficiency_of_an_ideal_solar_cell_0.5_μm_thick_by_direct_absorption_percent": 0.0}, "ground_state": {"method": "r²SCAN+rVV10", "program": "dft", "energy_above_hull_meV_per_atom": 28, "magnetic_order": "none"}, "notes_on_the_results": {"notes": ["Every transition is moved up by 1.51 eV, which makes the least direct gap 8.05 eV, as in HSE06. That is also its band gap.", "The transition across r²SCAN+rVV10's least direct gap, at Γ, is weak: its Kane energy 2|p|²/m is 0.03 eV, as a mean over polarisations (0.00 along a, 0.08 along b and 0.00 along c). That is summed over the 2 transitions within about 0.03 eV of the lowest. The first transition at that point whose mean Kane energy is 1 eV or more lies 0.70 eV higher.", "Some polarisation reaches 1 per μm at 8.14 eV, and at 8.45 eV all of them do, a spread of 0.31 eV. By axis, it is first reached at 8.45 eV along a, 8.14 eV along b and 8.40 eV along c. In between, the strongest absorption falls back to 1.2 per μm, at 8.40 eV.", "Up to 15 eV, the mean ε₂, smoothed by 0.1 eV, has peaks of 5.0 at 9.4 eV and 3.7 at 13.4 eV.", "The remaining notes are on the crystal's structure and ground state.", "The crystal lies 28 meV per atom above another structure of this formula, a measured one (COD 1528377) in space group C2/m."]}, "run_times": {"this_property": ["HSE06 single point (24 atoms, 16 k-points): 16 s on 16 vCPUs (AMD EPYC).", "r²SCAN+rVV10 single point with independent-particle optics (24 atoms, 54 k-points, 204 bands, k·p interpolation between the k-points): 1.8 min on 4 vCPUs (AMD EPYC).", "r²SCAN+rVV10 single point with independent-particle optics (24 atoms, 54 k-points, 1 k-point for the optics, 77 empty bands): 39 s on 4 vCPUs (AMD EPYC).", "Together these used 14 vCPU-minutes."]}}